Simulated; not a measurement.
{"formula": "Sr2RhCuZn6", "space_group": "Fm-3m", "property": "electric field gradients and quadrupole couplings", "method": {"name": "r²SCAN", "program": "dft", "known_error": "In our tests on 74 crystals, 83 quadrupole couplings of various elements lay typically 10% from the measured ones, and within 25% four times in five, though small ones can be far off."}, "notes": ["The gradients are for atoms at rest. Vzz is the tensor's principal value of largest size. A coupling is the size of eQVzz/h, for the isotope's tabulated quadrupole moment Q (Stone, IAEA, INDC(NDS)-0833, 2021)."], "values": {"sites": {"Sr": {"Vzz_1e21_V_per_m2": 0.0}, "Rh": {"Vzz_1e21_V_per_m2": 0.0}, "Cu": {"Vzz_1e21_V_per_m2": 0.0}, "Zn": {"Vzz_1e21_V_per_m2": -11.6, "asymmetry": 0.0, "Vzz_axis": "along ⟨100⟩ (along its bonds to Cu and Rh)", "isotope": "67Zn", "quadrupole_coupling_size_MHz": 34.4, "highest_NQR_line_MHz": 10.3}}}, "structure": {"cell": {"a": 9.454}, "sites": [["Sr", "8c", 0.25, 0.25, 0.25], ["Rh", "4a", 0, 0, 0], ["Cu", "4b", 0.5, 0.5, 0.5], ["Zn", "24e", 0.254, 0, 0]], "relaxed_in": "r²SCAN", "starting_structure": "a calculated one from the Alexandria database"}, "ground_state": {"method": "r²SCAN", "program": "dft", "energy_above_hull_meV_per_atom": 87, "magnetic_order": "none"}, "notes_on_the_results": {"notes": ["Among the atoms of Zn, Vzz lies along 3 different directions."]}, "run_times": {"this_property": ["r²SCAN single point with electric field gradients, 2 runs (10 atoms): 25 s (1,024 k-points) and 36 s (12×12×12 k-mesh) on 4 vCPUs (Intel Xeon)."]}}